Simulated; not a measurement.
{"subject": "A step of wet etching: the Si–O bond of Si(OH)₂(O⁻)–OSiH₃, attacked in water by F⁻, with 3 further water molecules", "context": "The cluster is a free molecule that stands for one site of SiO₂ in an alkali, with no lattice to hold it. The etchant is met in ammonium fluoride and buffered HF. Clusters and etchants are crossed systematically, so this needn't be a workable etch, and one step's rate isn't a film's etch rate.", "cluster_smiles": "[O-][Si:1](O)(O)[O:2][SiH3]", "etchant_smiles": "[F-:3]", "numbered_atoms": "1 is the centre, 2 leaves it, and 3 or an atom like it attacks. Protons on N, O, S and halogens are free to move, so the names are of the starting forms.", "total_charge": -2, "method": {"search": "A learned potential (OrbMol-v2), with a correction for the solvent that we fitted to DFT, searched at random for the complexes, intermediates and saddles, with protons passing directly or by way of the other molecules. It kept only paths on which the named etchant breaks the named bond, though a water may bind the centre too, and which leave the cluster's other bonds whole. So an attack by another of the molecules, on another bond or on a capping group may be faster. Most of that search ran on a quicker network that we taught to copy the potential, which then refined the lowest. All structures are closed shells, so no path by way of radicals, or of the solid's own electrons and holes, was searched.", "structures_and_vibrations": "B3LYP-D4 in PySCF, in a C-PCM continuum of water with SMD's radii (but at least 2 Å for metals), then converged the lowest candidates, followed each saddle downhill to both its ends by relaxations in short steps, and gave the vibrations, by differences of its forces. Its basis is def2-SVP on H to F, and def2-TZVP on heavier atoms without the main groups' f functions, with diffuse functions on N, chalcogens and halogens. Every structure, vibration and energy here is from DFT or beyond. ", "energies": "Final energies are single points by PySCF, in the def2-TZVPD basis with density fitting, in SMD's continuum of water at 25 °C, with SMD18's radii for Br and I and at least 2 Å for each metal. Elements past Kr have def2's scalar-relativistic core potentials, and there is no other relativity, no spin–orbit coupling and no counterpoise correction. The second continuum is C-PCM, with 1.2 times the van der Waals radii (1.32 Å for H, and at least 2.4 Å for metals) and no surface tensions. The values in a vacuum are on the same structures. There most ions with two or more negative charges don't bind their last electrons, which only the basis holds in. CCSD(T) is a composite estimate of its basis limit in a vacuum, with ωB97M-V's solvation energy added: Hartree–Fock in quadruple zeta, MP2's correlation extrapolated from triple and quadruple zeta (both by PySCF), and Psi4's DLPNO-CCSD(T) less its local MP2 in triple zeta, with its normal cut-offs, but for a tight one on pairs and looser ones on triples. The bases are jun-cc-pV(n+d)Z for H, B to F and Al to Cl, cc-pwCVnZ for the d block, and aug-cc-pwCVnZ less its highest diffuse shell for the heavier p block, with core potentials from Cu on. The d block's outer cores and the heavier p block's d shells are correlated, and other cores are frozen. On 14 small reactions of ours, the local approximation was 0.014 eV (0.6% of their mean size) from canonical CCSD(T) on average, and at most 0.04 eV (3%), and bound every complex a little too weakly.", "charges_and_bond_orders": "Charges, Wiberg's bond orders (both in intrinsic atomic orbitals) and frontier levels are ωB97M-V's in SMD. Atoms are numbered by their lines in that point's own structure, and angles are in degrees.", "free_energies": "A free energy adds to each method's energy the zero-point and thermal terms of a rigid rotor and harmonic oscillator, with Grimme's free-rotor entropy for soft modes, at 1 mol/L. Each state is the lowest arrangement that was found for it, with no symmetry number or entropy of conformers, so values are for one bond. Changes of conformer and of hydrogen bonds, the moves of protons away from an intermediate's centre or within the reactants' and products' complexes, and a metal's uptake of water are all taken to be fast.", "barriers_and_rates": "The barrier is the largest rise in free energy along the path, from the separate reactants, their complex, or any intermediate that is reached before that rise's top. B3LYP-D4, with estimated thermal terms, judges which minima off the path are so reached. But where such a minimum seemed deep enough to raise the barrier, and its way in lay within about 30 kJ/mol of that top, ωB97M-V at 25 °C settles it for all methods. Every method's barrier is along the path that is lowest by ωB97M-V, which needn't be its own lowest. Rates are Eyring's, with no tunnelling or recrossing. The continuum is that of pure water at 25 °C at every temperature, which is a rough stand-in for a hot or concentrated bath, and its own entropy is counted in the energy. Bringing molecules together costs a gas's entropy here, so a barrier from the separate reactants probably grows too fast with temperature, by roughly 15 kJ/mol in 100 K, and these rates give no reliable activation energy."}, "known_errors": "These calculations missed their check against measurements, in every method. On 31 measured rates of molecules in water, ωB97M-V's barriers are 13 kJ/mol (17%) off on average, which is over a hundredfold in rate. It orders 49 of 53 clearly different pairs of molecules' rates rightly, but its differences are about as far off as the measured ones are large. Against 19 etch rates of Si, Ge and their compounds, each taken as one site's barrier, it's 27 kJ/mol (30%) off, and orders only 16 of 21 clear pairs rightly, so it doesn't predict selectivities. Its 22 activation energies are 30 kJ/mol (51%) too low on average. No molecule tested an oxidation, fluoride's attack on Si, or any bond of Si or Ge but Si–O, and nothing tested HfO₂, ZrO₂, a low-k film or any III–V compound but AlN. For Si–O bonds, ωB97M-V's barriers are 13 kJ/mol (19%) too high on average for four methylsiloxanes with H₃O⁺ and OH⁻, but 30 (30%) too low against six etch rates of silica. In our own tests, three new searches in place of the one, with an earlier and less thorough way of following them up, moved 102 barriers by 4 kJ/mol (6%) on average, 13 of them by over 10, and by at most 26. Converging and vibrating the structures again in a triple-zeta basis on every atom moved 21 smaller cases' barriers by 1.2 kJ/mol (1.4%) on average, and by at most 4. The forces leave out the grid's response. Adding it, on a finer grid, moved 34 structures' free energies by 0.3 kJ/mol on average (0.4% of a typical barrier), and by at most 3.", "separate_reactants": {"about": "The zero of every level is the cluster alone at 1 mol/L, and the etchant together with its waters at 1 mol/L, each in the continuum.", "cluster": {"centre": "Si2", "centre's_charge": 1.86, "centre's_neighbours": [{"atoms": "Si2–O5", "group": "O(Si), which leaves", "length_ang": 1.664, "bond_order": 0.64, "charge": -1.04, "hydrogen_bonds_accepted": 0}, {"atoms": "Si2–O1", "group": "O", "length_ang": 1.567, "bond_order": 1.1, "charge": -1.23, "hydrogen_bonds_accepted": 0, "angle_from_the_leaving_atom": 115}, {"atoms": "Si2–O3", "group": "OH", "length_ang": 1.674, "bond_order": 0.67, "charge": -0.94, "hydrogen_bonds_accepted": 0, "angle_from_the_leaving_atom": 100}, {"atoms": "Si2–O4", "group": "OH", "length_ang": 1.671, "bond_order": 0.67, "charge": -0.94, "hydrogen_bonds_accepted": 0, "angle_from_the_leaving_atom": 106}], "highest_filled_eV": -9.71, "lowest_empty_eV": 0.782}, "etchant_with_its_waters": {"molecules": "F⁻ + 3 H₂O", "highest_filled_eV": -11.043, "imaginary_modes_counted_as_real_per_cm": ["44i"]}}, "mechanism": "associative: the centre takes a new group, and the bond breaks afterwards", "lowest_path_found": [{"point": "the reactants' complex", "molecules": "Si₂H₅O₄⁻ + F⁻ + 3 H₂O", "free_energy_at_25_C_kJ_per_mol": {"ωB97M-V": 14.2, "PBE0-D3(BJ)": 10.4, "r²SCAN-D4": 1.2, "LC-ωPBE-D3(BJ)": 18.6, "CCSD(T)": 20.6, "ωB97M-V in C-PCM": 1.5}, "energy_without_thermal_terms_by_ωB97M-V_kJ_per_mol": -65.6, "centre": "Si2", "centre's_charge": 1.86, "centre's_neighbours": [{"atoms": "Si2–O5", "group": "O(Si), which leaves", "length_ang": 1.654, "bond_order": 0.67, "charge": -1.03, "hydrogen_bonds_accepted": 0}, {"atoms": "Si2–O1", "group": "O", "length_ang": 1.59, "bond_order": 0.96, "charge": -1.12, "hydrogen_bonds_accepted": 2, "angle_from_the_leaving_atom": 114}, {"atoms": "Si2–O3", "group": "OH", "length_ang": 1.666, "bond_order": 0.7, "charge": -0.96, "hydrogen_bonds_accepted": 0, "angle_from_the_leaving_atom": 103}, {"atoms": "Si2–O4", "group": "OH", "length_ang": 1.655, "bond_order": 0.72, "charge": -0.97, "hydrogen_bonds_accepted": 0, "angle_from_the_leaving_atom": 104}]}, {"point": "saddle 1", "what": "Between the two ends of its descents, Si2–F7 forms.", "unstable_mode_per_cm": "177i", "that_mode_mostly_changes": ["Si2–F7"], "free_energy_at_25_C_kJ_per_mol": {"ωB97M-V": 57.1, "PBE0-D3(BJ)": 60.3, "r²SCAN-D4": 50.2, "LC-ωPBE-D3(BJ)": 62.7, "CCSD(T)": 65.2, "ωB97M-V in C-PCM": 49.5}, "energy_without_thermal_terms_by_ωB97M-V_kJ_per_mol": -11.5, "centre": "Si2", "centre's_charge": 1.84, "centre's_neighbours": [{"atoms": "Si2–O5", "group": "O(Si), which leaves", "length_ang": 1.731, "bond_order": 0.56, "charge": -1.04, "hydrogen_bonds_accepted": 0}, {"atoms": "Si2–O1", "group": "O", "length_ang": 1.613, "bond_order": 0.85, "charge": -1.04, "hydrogen_bonds_accepted": 3, "angle_from_the_leaving_atom": 101}, {"atoms": "Si2–O3", "group": "OH", "length_ang": 1.682, "bond_order": 0.69, "charge": -0.94, "hydrogen_bonds_accepted": 0, "angle_from_the_leaving_atom": 92}, {"atoms": "Si2–O4", "group": "OH", "length_ang": 1.684, "bond_order": 0.68, "charge": -0.94, "hydrogen_bonds_accepted": 0, "angle_from_the_leaving_atom": 93}, {"atoms": "Si2–F7", "group": "F", "length_ang": 2.078, "bond_order": 0.28, "charge": -0.73, "hydrogen_bonds_accepted": 1, "angle_from_the_leaving_atom": 168}]}, {"point": "intermediate 1", "what": "an adduct", "molecules": "Si₂H₅O₄F²⁻ + 3 H₂O", "free_energy_at_25_C_kJ_per_mol": {"ωB97M-V": 48.4, "PBE0-D3(BJ)": 51.2, "r²SCAN-D4": 39.9, "LC-ωPBE-D3(BJ)": 52.5, "CCSD(T)": 55.5, "ωB97M-V in C-PCM": 41.2}, "energy_without_thermal_terms_by_ωB97M-V_kJ_per_mol": -17.9, "centre": "Si2", "centre's_charge": 1.85, "centre's_neighbours": [{"atoms": "Si2–O5", "group": "O(Si), which leaves", "length_ang": 1.77, "bond_order": 0.52, "charge": -1.05, "hydrogen_bonds_accepted": 0}, {"atoms": "Si2–O1", "group": "O", "length_ang": 1.628, "bond_order": 0.81, "charge": -1.03, "hydrogen_bonds_accepted": 3, "angle_from_the_leaving_atom": 97}, {"atoms": "Si2–O3", "group": "OH", "length_ang": 1.701, "bond_order": 0.67, "charge": -0.94, "hydrogen_bonds_accepted": 0, "angle_from_the_leaving_atom": 88}, {"atoms": "Si2–O4", "group": "OH", "length_ang": 1.704, "bond_order": 0.66, "charge": -0.93, "hydrogen_bonds_accepted": 0, "angle_from_the_leaving_atom": 90}, {"atoms": "Si2–F7", "group": "F", "length_ang": 1.829, "bond_order": 0.41, "charge": -0.69, "hydrogen_bonds_accepted": 0, "angle_from_the_leaving_atom": 171}], "imaginary_modes_counted_as_real_per_cm": ["23i"]}, {"point": "saddle 2", "what": "Between the two ends of its descents, Si2–O5 breaks.", "unstable_mode_per_cm": "203i", "that_mode_mostly_changes": ["Si2–O5"], "free_energy_at_25_C_kJ_per_mol": {"ωB97M-V": 57.5, "PBE0-D3(BJ)": 57.8, "r²SCAN-D4": 49.7, "LC-ωPBE-D3(BJ)": 63.7, "CCSD(T)": 62.2, "ωB97M-V in C-PCM": 48.8}, "energy_without_thermal_terms_by_ωB97M-V_kJ_per_mol": -2.6, "centre": "Si2", "centre's_charge": 1.87, "centre's_neighbours": [{"atoms": "Si2–O5", "group": "O(Si), which leaves", "length_ang": 2.218, "bond_order": 0.24, "charge": -1.05, "hydrogen_bonds_accepted": 1}, {"atoms": "Si2–O1", "group": "O", "length_ang": 1.595, "bond_order": 0.92, "charge": -1.08, "hydrogen_bonds_accepted": 2, "angle_from_the_leaving_atom": 91}, {"atoms": "Si2–O3", "group": "OH", "length_ang": 1.677, "bond_order": 0.69, "charge": -0.94, "hydrogen_bonds_accepted": 0, "angle_from_the_leaving_atom": 81}, {"atoms": "Si2–O4", "group": "OH", "length_ang": 1.677, "bond_order": 0.69, "charge": -0.94, "hydrogen_bonds_accepted": 0, "angle_from_the_leaving_atom": 81}, {"atoms": "Si2–F7", "group": "F", "length_ang": 1.69, "bond_order": 0.51, "charge": -0.65, "hydrogen_bonds_accepted": 0, "angle_from_the_leaving_atom": 167}], "other_imaginary_modes_counted_as_real_per_cm": ["26i"]}, {"point": "the products' complex", "molecules": "SiH₂O₃F⁻ + SiH₃O⁻ + 3 H₂O", "free_energy_at_25_C_kJ_per_mol": {"ωB97M-V": 25.8, "PBE0-D3(BJ)": 18.8, "r²SCAN-D4": 7.9, "LC-ωPBE-D3(BJ)": 33.9, "CCSD(T)": 27.4, "ωB97M-V in C-PCM": 10.9}, "energy_without_thermal_terms_by_ωB97M-V_kJ_per_mol": -51.1, "centre": "Si2", "centre's_charge": 1.91, "centre's_neighbours": [{"atoms": "Si2–O5", "group": "O(Si), which leaves", "length_ang": 3.476, "bond_order": 0, "charge": -1.05, "hydrogen_bonds_accepted": 3}, {"atoms": "Si2–O1", "group": "O", "length_ang": 1.581, "bond_order": 0.99, "charge": -1.12, "hydrogen_bonds_accepted": 2}, {"atoms": "Si2–O3", "group": "OH", "length_ang": 1.658, "bond_order": 0.7, "charge": -0.96, "hydrogen_bonds_accepted": 0}, {"atoms": "Si2–O4", "group": "OH", "length_ang": 1.644, "bond_order": 0.74, "charge": -0.98, "hydrogen_bonds_accepted": 0}, {"atoms": "Si2–F7", "group": "F", "length_ang": 1.632, "bond_order": 0.58, "charge": -0.61, "hydrogen_bonds_accepted": 0}]}], "barrier": {"at_25_C_kJ_per_mol": {"ωB97M-V": 57.5, "PBE0-D3(BJ)": 60.3, "r²SCAN-D4": 50.2, "LC-ωPBE-D3(BJ)": 63.7, "CCSD(T)": 65.2, "ωB97M-V in C-PCM": 49.5}, "range_over_the_methods_kJ_per_mol": 15.7, "that_range_as_percent_of_ωB97M-V's_barrier": 27, "by_ωB97M-V_it_runs": "from the separate reactants to saddle 2", "its_parts_by_ωB97M-V_kJ_per_mol": {"energy_in_a_vacuum": 180.6, "the_continuum": -183.2, "zero_point_energy": 5.1, "thermal_enthalpy": -1.8, "minus_T_times_entropy": 56.8}, "the_same_rise_by_the_structures'_B3LYP-D4_kJ_per_mol": 71.6}, "rates": [{"celsius": 25, "barrier_by_ωB97M-V_kJ_per_mol": 57.5, "log10_of_the_rate_per_second_with_1_mol_per_L_of_etchant": {"ωB97M-V": 2.7, "PBE0-D3(BJ)": 2.2, "r²SCAN-D4": 4.0, "LC-ωPBE-D3(BJ)": 1.6, "CCSD(T)": 1.4, "ωB97M-V in C-PCM": 4.1}, "log10_of_the_dilute_rate_constant_from_the_separate_reactants_by_ωB97M-V_L_per_mol_s": 2.7}, {"celsius": 80, "barrier_by_ωB97M-V_kJ_per_mol": 68.5, "log10_of_the_rate_per_second_with_1_mol_per_L_of_etchant": {"ωB97M-V": 2.7, "PBE0-D3(BJ)": 2.3, "r²SCAN-D4": 3.8, "LC-ωPBE-D3(BJ)": 1.9, "CCSD(T)": 1.5, "ωB97M-V in C-PCM": 3.9}}], "net_reaction": {"about": "That bond's reaction with the neutral reagent, between separate molecules in the continuum with no explicit water, each at 1 mol/L but for water, which is pure. Against eight measured equilibria, ωB97M-V's net reactions are 28 kJ/mol (109%) too favourable for the four in which HF replaces a borate's OH, and 6 (47%) off on average for the rest. Against the NBS tables (Wagman et al., J. Phys. Chem. Ref. Data 11, Suppl. 2, 1982), ωB97M-V in SMD hydrates a lone HF 14 kJ/mol (43%) too weakly, and a water 4 kJ/mol (16%) too strongly, which by itself makes the side with HF too high.", "smiles": "F + [O-][Si](O)(O)O[SiH3] >> O[SiH3] + [O-][Si](O)(O)F", "free_energy_at_25_C_kJ_per_mol": {"ωB97M-V": -42.9, "PBE0-D3(BJ)": -41.9, "r²SCAN-D4": -44.6, "LC-ωPBE-D3(BJ)": -41.3, "CCSD(T)": -41.4, "ωB97M-V in C-PCM": -41.9}, "energy_without_thermal_terms_by_ωB97M-V_kJ_per_mol": -35.1}, "other_saddles_or_held_points": {"about": "These are the structures' own B3LYP-D4 energies, with no thermal terms, above the reactants' complex. None is on the paths above.", "list": [{"between": ["the reactants' complex", "an adduct"], "is_a_saddle": true, "energy_kJ_per_mol": 78.6, "changing_bonds_ang": ["Si–F 1.84", "O–H 1.17", "O–H 1.26"]}, {"between": ["the products' complex", "an adduct"], "is_a_saddle": true, "energy_kJ_per_mol": 97.4, "changing_bonds_ang": ["O–H 1.49", "Si–O 2.28", "O–H 1.04"]}]}, "starts_in_the_search": 9056, "doubts": ["With a charge of -2, the continuum's errors are likely to be much larger than usual."], "series": ["Si(OH)₂–OSiH₃, with OH or O⁻ on the centre, in which what changes is the number of O⁻ groups on the centre", "Si(OH)₂(O⁻)–OSiH₃ with each etchant"], "structures_ang": {"the separate cluster": ["O 0.897 0.891 -1.695", "Si 0.567 0.892 -0.163", "O -0.487 2.078 0.370", "O 1.960 1.037 0.749", "O -0.204 -0.472 0.395", "Si -0.911 -1.812 -0.233", "H -0.258 2.983 0.115", "H 1.840 1.101 1.708", "H -2.080 -1.452 -1.077", "H 0.048 -2.587 -1.061", "H -1.371 -2.659 0.894"], "the reactants' complex": ["O -0.083 -0.818 0.595", "Si 0.896 0.314 0.060", "O 0.384 1.852 0.444", "O 1.155 0.250 -1.573", "O 2.412 0.240 0.716", "Si 3.258 -0.627 1.821", "F -1.136 0.400 -2.776", "O -1.449 -1.924 -1.493", "O -2.504 -0.005 1.210", "O -2.112 1.878 -0.844", "H -0.491 2.056 0.040", "H 0.313 0.307 -2.110", "H 4.627 -0.063 1.897", "H 2.624 -0.544 3.161", "H 3.344 -2.055 1.423", "H -1.425 -1.119 -2.064", "H -0.939 -1.619 -0.696", "H -3.090 -0.734 0.964", "H -1.570 -0.343 1.013", "H -2.416 1.226 -0.174", "H -1.798 1.327 -1.614"], "saddle 1": ["O 0.559 -0.267 0.261", "Si -0.025 1.195 -0.086", "O 0.771 2.175 -1.199", "O -1.097 1.917 0.994", "O -1.273 0.801 -1.219", "Si -2.199 -0.521 -1.396", "F 1.360 2.064 1.196", "O 1.517 -1.766 -1.656", "O 2.832 -0.135 1.594", "O -0.614 -1.741 2.081", "H 1.515 2.607 -0.754", "H -0.590 2.307 1.722", "H -3.354 -0.180 -2.270", "H -2.741 -1.020 -0.101", "H -1.474 -1.651 -2.039", "H 0.751 -2.108 -2.138", "H 1.119 -1.177 -0.936", "H 2.673 0.824 1.700", "H 1.995 -0.333 1.075", "H -1.536 -1.828 1.799", "H -0.187 -1.161 1.373"], "intermediate 1": ["O 0.814 -0.257 0.321", "Si 0.177 1.121 -0.266", "O 0.913 1.914 -1.578", "O -1.144 1.831 0.544", "O -0.943 0.374 -1.417", "Si -2.345 -0.408 -1.219", "F 1.241 2.152 0.806", "O 0.733 -2.409 -1.120", "O 3.178 -0.223 1.377", "O -0.401 -1.315 2.385", "H 1.619 2.496 -1.264", "H -0.843 2.373 1.286", "H -3.521 0.511 -1.240", "H -2.421 -1.177 0.056", "H -2.536 -1.377 -2.334", "H 0.391 -2.158 -1.989", "H 0.740 -1.539 -0.586", "H 3.345 0.698 1.620", "H 2.245 -0.201 0.963", "H -1.294 -1.515 2.070", "H 0.052 -0.890 1.585"], "saddle 2": ["O -0.981 1.277 -0.339", "Si 0.607 1.373 -0.222", "O 1.563 0.875 -1.507", "O 1.328 1.485 1.287", "O 0.739 -0.787 0.263", "Si -0.540 -1.763 0.318", "F 0.884 3.006 -0.554", "O -2.116 0.551 -2.559", "O 3.216 -1.605 0.605", "O -2.513 1.392 1.752", "H 1.615 -0.093 -1.492", "H 1.350 0.598 1.679", "H -0.116 -3.164 0.638", "H -1.296 -1.860 -0.969", "H -1.545 -1.404 1.366", "H -2.108 -0.417 -2.540", "H -1.657 0.822 -1.695", "H 2.266 -1.301 0.475", "H 3.746 -0.807 0.465", "H -2.547 0.483 2.084", "H -1.897 1.338 0.945"], "the products' complex": ["O -1.032 2.115 -0.295", "Si 0.535 2.192 -0.103", "O 1.405 1.798 -1.458", "O 1.122 1.356 1.186", "O 0.442 -1.143 0.872", "Si 0.984 -2.419 1.688", "F 1.043 3.715 0.186", "O -2.009 -0.009 1.148", "O -1.826 0.574 -2.290", "O 0.567 -0.831 -1.771", "H 1.247 0.859 -1.721", "H 0.901 0.369 1.145", "H 2.116 -2.086 2.610", "H 1.490 -3.508 0.793", "H -0.069 -3.052 2.546", "H -1.750 0.817 0.666", "H -1.170 -0.536 1.104", "H -1.561 1.193 -1.539", "H -2.621 0.123 -1.970", "H 0.518 -1.020 -0.788", "H -0.330 -0.508 -2.009"]}, "run_times": ["search by a learned potential (OrbMol-v2) plus a model of solvation, 3 runs (10 to 21 atoms): 87 to 859 s each on 16 vCPUs (AMD EPYC, Intel Xeon).", "convergence of saddles, with the descents to their ends, by B3LYP-D4 in C-PCM water, in PySCF, 4 runs (21 atoms): 370 to 885 s each on 8 vCPUs (AMD EPYC).", "relaxation of the lowest candidates by B3LYP-D4 in C-PCM water, in PySCF, 3 runs (21 atoms): 251 to 326 s each on 8 vCPUs (AMD EPYC).", "vibrations by B3LYP-D4 in C-PCM water, in PySCF, 5 runs (21 atoms): 342 to 517 s each on 16 vCPUs (AMD EPYC).", "def2-TZVPD single points in PySCF, in four functionals in SMD water, and in ωB97M-V also in C-PCM and a vacuum, 12 runs (2 to 21 atoms): 11 to 750 s each on 4 vCPUs (AMD EPYC, Intel Xeon).", "relaxation of the lowest candidates by B3LYP-D4 in C-PCM water, in PySCF, 5 runs (2 to 11 atoms): 12 to 196 s each on 4 vCPUs (AMD EPYC, Intel Xeon).", "vibrations by B3LYP-D4 in C-PCM water, in PySCF, 5 runs (2 to 11 atoms): 7 to 204 s each on 4 vCPUs (AMD EPYC, Intel Xeon).", "search by a learned potential (OrbMol-v2) plus a model of solvation, 3 runs (2 to 7 atoms): 11 to 127 s each on 4 vCPUs (AMD EPYC)."]}